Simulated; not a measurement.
{"formula": "CuGaO2", "space_group": "R-3m", "property": "the optical frequencies, with the atoms that move in each", "method": {"name": "lattice dynamics at Γ, starting from the crystal as relaxed in vdW-DF3-opt2", "program": "VASP 6.6.1", "run_in": "vdW-DF3-opt2", "as_run": ["VASP calculated the vibrations at Γ from displacements in vdW-DF3-opt2, for the relaxed crystal."], "in_general": "The harmonic frequencies at the zone centre of the primitive cell are calculated in the ground state's own method and magnetic order, for a metal or an insulator. They leave out the longitudinal shift, anharmonicity and the rest of the zone, so they can't show that a crystal is stable. Against 15 or more crystals' measurements, r²SCAN's and HSE06's highest frequency was typically 2 or 3% off, more if soft. Our DFT code gives the force constants, or VASP the forces on displaced atoms, from which our own scripts take them. The scripts impose the crystal's symmetry and the acoustic sum rule, and find the modes."}, "notes": ["VASP calculated the vibrations at Γ from displacements in vdW-DF3-opt2, for the relaxed crystal."], "values": {"lowest_optical_vibration_at_Γ_in_cm⁻¹": 128, "highest_vibration_at_Γ_without_the_longitudinal_shift_in_cm⁻¹": 693}, "structure": {"cell": {"a": 2.993, "c": 17.241}, "sites": [["Cu", "3a", 0, 0, 0], ["Ga", "3b", 0, 0, 0.5], ["O", "6c", 0, 0, 0.1077]], "relaxed_in": "vdW-DF3-opt2", "starting_structure": "a calculated one from the Materials Project"}, "notes_on_the_results": {"notes": ["Optical vibrations at Γ in cm⁻¹, each with the element that has the largest share of its kinetic energy: 128 (×2, 60% Cu), 338 (52% Ga), 354 (×2, 100% O), 372 (×2, 76% O), 606 (79% O), 693 (100% O). In a polar crystal these are the transverse frequencies.", "Each element's frequency in cm⁻¹, if one of its atoms moved in every primitive cell, all in step, with the other atoms held, as a root mean square over sites and directions: Cu 210, Ga 226 and O 454. That leaves out the forces between an atom and its own copies, the nearest 3.0 Å away, so an atom that moved alone could be far faster. The root mean square of all the frequencies at Γ, with the three acoustic ones as zero, is 356 cm⁻¹."]}, "run_times": {"this_calculation": ["VASP, vdW-DF3-opt2 forces in one displaced cell for Γ phonons, 4 runs (4 atoms, 432 k-points): 35 to 50 s each on 16 vCPUs (AMD EPYC), summing to 2.6 min."]}}